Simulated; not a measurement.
{"formula": "Ca(SCN)2", "space_group": "C2/c", "property": "point defect", "of": {"defect": "interstitial H"}, "method": {"name": "r²SCAN supercell at one k-point, searched from several starting structures in PBEsol, corrected for its size, and set against HSE06's band edges", "program": "VASP 6.6.1, with our DFT code for the band edges and the permittivity, and pydefect 0.10.1 for the correction", "known_error": "Hydrogen's levels were 0.07 eV from measured ones on average in eight semiconductors, though in wide gaps it came out deep where a shallow state is also seen, and localised holes were up to 0.8 eV too deep; formation energies were 0.5 eV off for Schottky and Frenkel pairs, nearly all in halides, and a like calculation of neutral oxygen vacancies was 0.8 eV off."}, "notes": ["Charges from +1 to −1 were calculated, in a supercell of 56 atoms whose images lie 10.1 Å apart. There, at one mean-value k-point, away from Γ, VASP relaxed eleven defect structures with PBEsol, and then, with r²SCAN, the best at each charge that the defect held. A relaxation stops, often at its first step in the second functional, once it is predicted to gain under 4 meV more in the first or 8 meV in the second, and that gain is counted. One that runs out of steps may have up to 50 meV left. The size correction (after Kumagai and Oba) uses a static permittivity of 5.7 to 8.6 by axis.", "The remaining notes are on the crystal's structure and ground state.", "The gap in r²SCAN is typically 20 to 30% too narrow, by our tests."], "caution": "Some of these results are doubtful; see the notes after them.", "values": {"host_band_gap_eV": 4.6, "stable_charges": [1, 0, -1], "transition_levels": [{"charges": "+1/0", "above_valence_band_eV": null, "below_conduction_band_eV": null}, {"charges": "0/-1", "above_valence_band_eV": 2.45, "below_conduction_band_eV": 2.15, "kind": "hole localised at the defect"}], "formation_energy_with_fermi_level_at_valence_band_top_eV": {"+1": -0.07, "0": 1.81, "-1": 4.26}, "formation_energy_with_fermi_level_in_mid_gap_eV": 1.81, "growth_for_these_energies": {"favours_the_defect": "most", "chemical_potentials_from_elements_at_0_K_eV": {"H": -0.71}, "in_equilibrium_with": ["H₂ gas at 1000 K and 1 bar"]}, "unpaired_electrons": {"+1": 0, "0": 1, "-1": 0}, "capture_of_a_carrier": {"charge_before": 0, "captures": "electron", "zero_phonon_line_eV": 2.15, "relaxation_energy_eV": 0.75, "mean_phonon_energy_meV": 89, "huang_rhys_factor": 8.4, "classical_barrier_to_nonradiative_capture_eV": 0.66, "emission_peak_if_radiative_eV": 1.4, "emission_width_at_300_K_eV": 0.63}}, "structure": {"cell": {"a": 9.754, "b": 6.404, "c": 7.761, "beta": 90.29}, "sites": [["Ca", "4e", 0, 0.0883, 0.25], ["C", "8f", 0.1162, 0.3599, 0.8979], ["N", "8f", 0.0566, 0.2128, 0.95], ["S", "8f", 0.2006, 0.4426, 0.3233]], "relaxed_in": "r²SCAN", "starting_structure": "a measured one from the Crystallography Open Database"}, "ground_state": {"method": "r²SCAN", "program": "our DFT code", "energy_above_hull_meV_per_atom": 193, "magnetic_order": "none"}, "notes_on_the_results": {"notes": ["Aligned by the mean electrostatic potential, HSE06's valence-band top lies 0.38 eV below r²SCAN's, and its conduction-band bottom 0.37 eV above r²SCAN's, whose gap is 3.84 eV with the supercell's settings. Unless it is said below, a deep level stays put while those edges move, so its depth changes by that edge's shift.", "The level (+1/0) isn't settled, since if the localised hole comes out too deep, it comes out too near the valence band. The crossing (+1/−1) doesn't depend on that, and lies 2.17 eV above the valence-band top. At the level (0/−1) the hole is localised on a single N (one with 1 C and 2 Ca neighbours). Its energy is taken from the orbital that it empties, in the distorted cell with that orbital filled, since r²SCAN would spread it out, and moves with the valence-band top from r²SCAN to HSE06.", "At a charge of +1, it has 1 N at 1.04 Å. At a charge of −1, it has 1 C at 1.11 Å. At a charge of 0 the defect has the localised hole. 52% of its orbital is on one N, with 17% on one S and 13% on one H nearby. The N's bond to C, of 1.26 Å, shortens by 0.01 Å, and its 2 bonds to Ca, of 2.33 to 2.41 Å, lengthen by 0.18 Å.", "At a charge of 0 the defect can capture an electron from the conduction-band bottom, which frees 2.15 eV. The atoms then move, by 2.6 amu^½ Å in mass-weighted distance, and give 0.75 eV to phonons, so the emission peaks at 1.40 eV. Of that relaxation, 0.27 eV is the correction for the cell's size, mostly for the ions' polarisation beyond it. The motion and its forces are only those within the cell. By the forces that set off that motion, the phonons' mean energy is 89 meV, and so the Huang–Rhys factor is 8.4. That makes the band 0.61 eV wide at half its height in the cold, and 0.63 eV at 300 K. The two states' parabolas cross 0.66 eV up, which is the classical barrier to capture without light. Any error in HSE06's gap passes into these energies. Stiff modes rule the phonons' mean energy, so the Huang–Rhys factor is a lower bound. The electron is taken from its band's edge, though by this method it first traps itself in this crystal, by 0.67 eV, which would lower the zero-phonon line by as much. In our tests in GaN, this method's emission peaks were 0.15 to 0.9 eV too low.", "By this method a hole also traps itself in the perfect crystal, by 0.23 eV, so no more than the rest of its depth binds it to the defect.", "These numbers aren't settled, and are only for information. Counted from the valence-band top, the runs put the level (+1/0) at 1.89 eV.", "H₂ is taken as no richer than at 1000 K and 1 bar, and all else is at 0 K. Steam and hydrogen's other gaseous compounds are counted only as solids at 0 K, so in a crystal that hydrogen reduces easily the true formation energy is higher. With the Fermi level less than 0.07 eV above the valence-band top, or less than 0.33 eV below the conduction-band bottom, its energy is below zero, so it would form until it had pushed the Fermi level back.", "The charge 0 is stable by only 0.28 eV, which is within this method's error, so it may not be stable at all. Only its likeliest places were calculated, so a lower one may have been missed. Only the nearest neighbours are listed, so longer bonds may be left out. HSE06 often makes so wide a gap too narrow, by a few tenths of an eV or, in the widest, by over 2 eV, so levels may lie further from one edge or both than is given, and one just inside the true gap may be missed. The edges' error also passes into the formation energies of charged states, and of those with a shallow or localised carrier."]}, "run_times": {"this_property": ["Our DFT code, r²SCAN single point (14 atoms, 48 k-points): 9 s on 4 vCPUs (Intel Xeon Platinum 8488C).", "Our DFT code, HSE06 single point with band energies (14 atoms, 24 k-points, bands at 7 k-points): 73 s on 16 vCPUs (AMD EPYC).", "Our DFT code, r²SCAN single point with band energies (14 atoms, 75 k-points, bands at 4 k-points): 12 s on 4 vCPUs (AMD EPYC).", "Our DFT code, r²SCAN DFPT Γ-point phonons, permittivity and Born charges with their ground state (14 atoms, 48 k-points, further k-points of its own for the field's response): 26 s on 16 vCPUs (AMD EPYC).", "pydefect, finite-size charge corrections, 18 runs: 2 to 4 s each on 4 vCPUs, summing to 44 s.", "Its runs, timed or not, include those on the perfect crystal, and any on an element, but not those behind its hull of competing phases."]}}